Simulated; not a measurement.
{"formula": "BaTmFe4O7", "space_group": "P2_1", "property": "refractive index and optical absorption", "method": {"name": "r²SCAN+U by independent particles, moved to HSE06's gap, without excitons, local fields, phonons or spin–orbit coupling", "program": "our DFT code", "known_error": "We have no test on magnets or with 4f electrons held in the core, and in our tests on 54 other crystals with direct gaps over 1.2 eV, it missed the refractive index measured below the gap by 3% on average."}, "notes": ["In a magnet one shift for all transitions is crude, and those within an ion's own shell, which colour many such crystals, are missing. The 4f electrons of Tm are held in the core, so every transition from or to them is missing, and the real crystal can absorb light below these onsets.", "The onsets share the error of HSE06's gap. In our tests on 44 magnetic insulators of 3d metals, HSE06 missed the measured gap, mostly an edge of absorption, by 0.7 eV on average, and was usually too wide.", "Coordinates of k are in the reciprocal axes of the conventional cell.", "The remaining notes are on the crystal's structure and ground state.", "Tm is calculated as trivalent, with its 4f electrons held in the core, so their moment and levels are left out. Its PAW file is pslibrary's, regenerated with an added f projector that was set by agreement with VASP.", "Tm's empty 4f level may really lie below the conduction band, and narrow the gap.", "In our tests on oxides, the gap in r²SCAN with a U missed measured ones by 0.5 eV on average, and was about as often too wide as too narrow.", "r²SCAN+U can choose the wrong magnetic order, or give one to a crystal that really has none.", "With a U, an order of the d orbitals can distort a crystal far more than it really does."], "caution": "The crystal's structure or ground state is in some doubt; see the notes after the results.", "values": {"refractive_index_at_long_wavelengths": 2.07, "electronic_permittivity": 4.3, "refractive_index_at_589_nm": 2.25, "refractive_index_at_589_nm_by_polarisation": {"at 42° from c": 2.16, "at 43° from a": 2.27, "along b": 2.31}, "birefringence_at_long_wavelengths": 0.046, "birefringence_at_589_nm": 0.152, "abbe_number": null, "onset_of_direct_absorption_at_1_per_μm_eV": 2.33, "onset_above_band_gap_eV": 0.03, "onset_of_direct_absorption_at_10_per_μm_eV": 2.63, "direct_absorption_at_589_nm_per_μm": 0, "efficiency_of_an_ideal_solar_cell_0.5_μm_thick_by_direct_absorption_percent": 14.5}, "structure": {"cell": {"a": 6.247, "b": 9.094, "c": 6.261, "beta": 90.95}, "sites": [["Ba", "2a", 0.2317, 0, 0.2645], ["Tm", "2a", 0.2453, 0.2525, 0.7506], ["Fe", "2a", 0.0084, 0.8734, 0.7674], ["Fe", "2a", 0.2473, 0.6267, 0.4969], ["Fe", "2a", 0.2834, 0.6305, 0.9736], ["Fe", "2a", 0.496, 0.8714, 0.7343], ["O", "2a", 0.0294, 0.2425, 0.4625], ["O", "2a", 0.0424, 0.7763, 0.0354], ["O", "2a", 0.2204, 0.494, 0.7417], ["O", "2a", 0.2376, 0.4955, 0.2337], ["O", "2a", 0.2434, 0.0024, 0.7219], ["O", "2a", 0.438, 0.2216, 0.0487], ["O", "2a", 0.4637, 0.7757, 0.4384]], "relaxed_in": "r²SCAN+U (U = 2.5 eV on Fe)", "starting_structure": "a calculated one from the Materials Project"}, "ground_state": {"method": "r²SCAN+U", "program": "our DFT code", "energy_above_hull_meV_per_atom": 36, "magnetic_order_without_4f_moments": "ferrimagnetic", "kind_of_order_is_decided_in_this_method": false}, "notes_on_the_results": {"notes": ["Every transition is moved up by 0.55 eV, which makes the least direct gap 2.33 eV, as in HSE06. The band gap in HSE06 is 2.30 eV, and without a phonon or the flip of a spin nothing is absorbed between the two.", "The transition across r²SCAN+U's least direct gap, at a point near k = (0.21, 0.16, −0.02), is weak: its Kane energy 2|p|²/m is 0.08 eV, as a mean over polarisations. No transition at that point up to 3.0 eV higher has a mean Kane energy of 1 eV.", "The polarisations' onsets lie close together: their spread, from where one reaches 1 per μm to where all do, is 0.04 eV.", "Up to 9 eV, the mean ε₂, smoothed by 0.1 eV, has peaks of 1.5 at 2.5 eV, 3.8 at 7.0 eV and 4.3 at 8.6 eV.", "The mean index rises by 0.0138 from 656 to 486 nm, for an Abbe number of 90.8, which doesn't count, since the crystal absorbs at or near those wavelengths.", "Sunlight (AM1.5G) offers 8.9 mA/cm² above the band gap of 2.30 eV, of which a film 500 nm thick on a mirror, with no reflection at its front, absorbs 7.9. With only the radiative loss of a perfect absorber with that gap, a film's efficiency would be 14.5%.", "The remaining notes are on the crystal's structure and ground state.", "The crystal's relaxation began in space group I-4 with 13 atoms in the primitive cell, and didn't keep that symmetry.", "The lowest calculated mixture of competing phases rests on the fitted energy of Fe, with which that metal's compounds are usually off by 0.1 eV for each of its atoms, and seldom by over 0.3. Alloys and other metal-rich compounds of Fe are left out in r²SCAN+U, and one of them might lower the mixture.", "The magnetic order is undecided, since the runs disagree on how the lowest states rank.", "Against the structure on which the magnetic orders were first compared, the lowest one's relaxation strains the crystal by up to 2.7% and shifts atoms by up to 0.19 Å."]}, "run_times": {"this_property": ["Our DFT code, HSE06 single point with band energies (26 atoms, 24 k-points, bands at 7 k-points, spin-polarised): 17 min on 16 vCPUs (AMD EPYC).", "Our DFT code, r²SCAN+U single point with independent-particle optics (26 atoms, 100 k-points, 50-point k-mesh for the optics, 265 bands, k·p interpolation between the k-points, spin-polarised): 3.9 min on 16 vCPUs (AMD EPYC).", "Our DFT code, r²SCAN+U single point with independent-particle optics (26 atoms, 100 k-points, 1 k-point for the optics, 97 empty bands, spin-polarised): 4.0 min on 16 vCPUs (AMD EPYC).", "Together these used 6.7 vCPU-hours."]}}